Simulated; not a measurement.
{"formula": "Mg2Au4ZnIn", "space_group": "R-3m", "property": "orbital make-up of the electronic states", "method": {"name": "r²SCAN, with Löwdin's projections of the states", "program": "our DFT code", "known_error": "In our tests on 61 crystals, our DFT code and VASP agreed within 0.05 eV on a centre and 1 point on a share nine times in ten, but another choice of orbitals often changes a share by 10 to 60% of itself, and typically moves a centre by 0.1 eV, or by 0.3 for an early metal's d and 0.7 for a metal's p."}, "notes": ["Our DFT code projects the states on free atoms' orbitals, made orthogonal by Löwdin's method, and our own script averages over energy, so counts and shares are approximate.", "A shell's centre is the mean energy of the middle 80% of its filled states, over all its element's atoms, and its marks are the means around their 10% and 90% points. Its count includes its share of the bonds, so a formally empty shell has one too.", "In our tests against measurement (in arXiv:1505.05245 and arXiv:2007.11150), r²SCAN put the d states of Zn and Cd 1.6 to 3.2 eV too high.", "Energies are from the Fermi level, and states are counted down to −12 eV, or −17 for Zn 3d, In 5s and In 5p. A shell may have gaps between its marks, so its centre is a mean and needn't be a level. Weight in a distant band can pull a mark far out, and the centre too.", "Densities of states are of both spins, and are converged to about 5%, except beside narrow peaks and in dips. Those at the Fermi level are averaged over about 0.1 eV, so beside a steep edge they take in its tail.", "These states are calculated without spin–orbit coupling, which would split Au 5d and In 5p."], "caution": "Some of these results are doubtful; see the notes after them.", "values": {"filled_shells": {"Au 5d": {"electrons_per_atom": 9.8, "centre_eV": -5.11, "lower_mark_eV": -6.4, "upper_mark_eV": -3.8}, "Zn 3d": {"electrons_per_atom": 10.0, "centre_eV": -7.79, "lower_mark_eV": -7.9, "upper_mark_eV": -6.8}, "In 5s": {"electrons_per_atom": 1.5, "centre_eV": -6.18, "lower_mark_eV": -9.2, "upper_mark_eV": -1.2}, "In 5p": {"electrons_per_atom": 2.9, "centre_eV": -3.78, "lower_mark_eV": -7.3, "upper_mark_eV": -0.7}}, "states_at_the_fermi_level_per_eV_per_atom": 0.27, "mean_states_per_eV_per_atom_in_ranges_from_the_fermi_level": {"−1.5 to 0 eV": 0.26, "−0.3 to 0 eV": 0.26, "0 to 0.3 eV": 0.26, "0 to 1.5 eV": 0.25}, "shares_at_the_fermi_level_percent": {"In 5p": 21, "Au 5d": 11, "In 5s": 5, "the rest": 63}, "states_at_the_fermi_level_per_eV_per_atom_of_its_element": {"Au 5d": 0.058, "Zn 3d": 0.006, "In 5s": 0.11, "In 5p": 0.44}}, "structure": {"cell": {"a": 4.61, "c": 22.893}, "sites": [["Mg", "6c", 0, 0, 0.2506], ["Au", "6c", 0, 0, 0.118], ["Au", "6c", 0, 0, 0.3705], ["Zn", "3a", 0, 0, 0], ["In", "3b", 0, 0, 0.5]], "relaxed_in": "r²SCAN", "starting_structure": "a calculated one from the Alexandria database"}, "ground_state": {"method": "r²SCAN", "program": "our DFT code", "energy_above_hull_meV_per_atom": 24, "magnetic_order": "none"}, "notes_on_the_results": {"notes": ["Within 1.5 eV of the Fermi level the density of states, per eV and atom and averaged over about 0.1 eV, is highest (0.30) at −1.40 eV. Within 1.5 eV of the Fermi level it is lowest (0.22) at +0.65 eV.", "The rest of the states lies in shells that aren't named, such as most elements' outer s, or in no orbital, as between the atoms. At the Fermi level it is so large that the named shells are a poor description. Most metals' empty p shells aren't projected on, so their neighbours' counts and shares take in part of that weight."]}, "run_times": {"this_property": ["Our DFT code, r²SCAN single point with density of states (8 atoms, 9×9×9 k-mesh, 17×17×17 k-mesh for the density of states): 48 s on 16 vCPUs (Intel Xeon)."]}}